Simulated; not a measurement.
{"formula": "PdAsTe", "space_group": "P2_13", "property": "Bader charges", "method": {"name": "r²SCAN, with Bader's analysis of the density", "program": "our DFT code", "known_error": "In our tests on over 100 crystals, our DFT code's and VASP's mean charges of an element differed by 0.01 e in the median, and by about 0.3 e at most, in perchlorates, where our DFT code's match a calculation with all the electrons."}, "notes": ["A Bader charge is not an oxidation state: in a salt it's usually smaller, and in an alloy it also counts how the atoms share the space.", "Our own script averages the atoms' charges, and gives any maximum of the density on a bond between two like atoms of a non-metal or metalloid to those atoms.", "Electrons between the atoms, as in an electride, count as an atom's unless the density has a maximum there.", "The values leave out spin–orbit coupling."], "structure": {"cell": {"a": 6.369}, "sites": [["Pd", "4a", 0.2644, 0.2644, 0.2644], ["As", "4a", 0.8695, 0.8695, 0.8695], ["Te", "4a", 0.6285, 0.6285, 0.6285]], "relaxed_in": "r²SCAN", "starting_structure": "a calculated one, made by putting other elements into a structure from the Materials Project or the Crystallography Open Database and relaxing it with the learned potential PET-OMat"}, "values": {"mean_charges_e": {"Pd": -0.13, "As": 0.04, "Te": 0.09}, "mean_basin_volumes_Å3": {"Pd": 18.0, "As": 20.4, "Te": 26.2}}, "ground_state": {"method": "r²SCAN", "program": "our DFT code", "energy_above_hull_meV_per_atom": 33, "magnetic_order": "none"}, "run_times": {"this_property": ["Our DFT code, r²SCAN single point with Bader charges (12 atoms, 432 k-points): 56 s on 4 vCPUs (Intel Xeon)."]}}